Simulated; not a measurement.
{"formula": "BaBiO3", "space_group": "C2/m", "property": "electronic permittivity and Born charges", "method": {"name": "HSE06 perturbation theory, with the ions held, on the structure from r²SCAN", "program": "dft", "known_error": "In our tests of HSE06 on 19 crystals without moments, the electronic permittivity was typically 2% from the measured one, and at worst 35% too low."}, "notes": ["The indices and the reflectance, at normal incidence, hold well below the gap and above the vibrations, and the polarisability is by Clausius and Mossotti's relation. A single permittivity is a mean over directions, and the single index and the reflectance follow from the mean electronic permittivity. The principal indices are listed lowest first, and the birefringence is their spread.", "Tensors have x along a and y in the plane of a and b, and a Born tensor is that of the atom at its site's listed position, with a row for each direction of the field. An element's sites are numbered in the structure's order.", "The structure's stability wasn't tested in HSE06.", "The values leave out spin–orbit coupling."], "caution": "Some of these results are doubtful; see the notes after them.", "structure": {"cell": {"a": 10.641, "b": 6.15, "c": 6.207, "beta": 125.33}, "sites": [["Ba", "4i", 0.2489, 0, 0.7425], ["Bi", "2a", 0, 0, 0], ["Bi", "2d", 0, 0.5, 0.5], ["O", "4i", 0.2606, 0, 0.1886], ["O", "8j", 0.0396, 0.2577, 0.3011]], "relaxed_in": "r²SCAN", "starting_structure": "a measured one from the Crystallography Open Database"}, "values": {"electronic_permittivity": 6.97, "refractive_index": 2.64, "principal_refractive_indices": [2.606, 2.621, 2.691], "birefringence": 0.085, "reflectance_below_the_gap": 0.203, "electronic_polarisability_Å3_per_formula_unit": 13.2, "electronic_permittivity_tensor": [[6.83, 0, -0.12], [0, 6.87, 0], [-0.12, 0, 7.2]], "born_charges_e": [{"site": "Ba", "mean": 2.73, "tensor": [[2.68, 0, -0.06], [0, 2.69, 0], [-0.16, 0, 2.81]]}, {"site": "Bi1", "mean": 5.13, "tensor": [[5.08, 0, -0.41], [0, 4.95, 0], [0.37, 0, 5.35]]}, {"site": "Bi2", "mean": 6.03, "tensor": [[6.06, 0, 0.82], [0, 6.1, 0], [-0.85, 0, 5.92]]}, {"site": "O1", "mean": -2.78, "tensor": [[-3.34, 0, -1.28], [0, -1.79, 0], [-1.27, 0, -3.22]]}, {"site": "O2", "mean": -2.76, "tensor": [[-2.46, 0.91, 0.57], [0.85, -3.21, -1.01], [0.84, -0.95, -2.61]]}]}, "measured": ["Measured: electronic permittivity 5.7."], "ground_state": {"method": "r²SCAN", "program": "dft", "energy_above_hull_meV_per_atom": 0, "magnetic_order": "none"}, "notes_on_the_results": {"notes": ["Where the gap without exact exchange is narrow or closed, as it is here, HSE06's electronic permittivity can be far off. In our test on PbS, as HSE06 relaxed it, it was 24% too low.", "The remaining notes are on the crystal's structure and ground state.", "In r²SCAN, a gap as narrow as this crystal's is often half the real one, or less."]}, "run_times": {"this_property": ["HSE06 single point (10 atoms, 48 k-points): 24 s on 16 vCPUs (AMD EPYC).", "HSE06 DFPT permittivity and Born charges with their ground state (10 atoms, 48 k-points, 600-point k-mesh for the field's response in a reduced basis, 2×2×2 k-mesh for the exact exchange in that response): 16 min on 32 vCPUs (AMD EPYC).", "Together these used 8.5 vCPU-hours."]}}